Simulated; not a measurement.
{"formula": "Pb5AuCl12", "space_group": "C2/m", "property": "relaxed structure and formation energy", "method": {"name": "r²SCAN+rVV10", "program": "dft", "known_error": "On layered crystals in our tests, it missed measured formation enthalpies by 0.08 eV per atom and volumes by 1.9% on average. Its competing phases and elements may have used any of our builds. Put on one zero, their energies agreed within 0.13 meV per atom in nine of ten, but about one magnetic run in fifty ended in another state."}, "notes": ["A learned potential took the relaxation's first steps, and DFT finished it. No distortion of lower symmetry was looked for, except any that an order of spins or orbitals brings, so the crystal may be unstable against one.", "The values with spin–orbit coupling rest on a further run, with no atom moved and the spins started along c. All the others leave it out. In our tests on four compounds of Pb, formation energies lay 0.12 eV per atom below measured enthalpies on average without the coupling, and 0.03 below with it.", "The hull is built from a list of measured and predicted phases of these elements, in the same method. Most of those were relaxed by a learned potential and then loosely by DFT, which in a few left the potential's cell as it was.", "In our tests the cohesive energies of 22 transition metals missed by 0.4 eV per atom on average, and a compound carries its elements' errors in proportion.", "Without spin–orbit coupling, which lowers free atoms of Tl, Pb, Bi and Po, the cohesive energy is too high.", "A label such as Pb1 counts that element's sites, in the structure's order.", "The formation energy is relative to fcc Pb, fcc Au and Cl₂ molecules.", "Our list of phases has no other structure of this formula, so none was compared.", "Its gap is called direct or indirect in the zone of the magnetic cell, which is twice as large as the crystal's primitive cell and folds its bands.", "Without a U, the gap in r²SCAN+rVV10 of a compound with moments on an open d shell can be several times too narrow.", "r²SCAN+rVV10 can choose the wrong magnetic order, or give one to a crystal that really has none."], "caution": "Some of these results are doubtful; see the notes after them.", "structure": {"cell": {"a": 7.684, "b": 12.871, "c": 11.23, "beta": 106.75}, "sites": [["Pb", "2a", 0, 0, 0], ["Pb", "4g", 0, 0.3349, 0], ["Pb", "4h", 0, 0.1582, 0.5], ["Au", "2d", 0, 0.5, 0.5], ["Cl", "4i", 0.1869, 0, 0.6465], ["Cl", "4i", 0.3816, 0, 0.1328], ["Cl", "8j", 0.1112, 0.171, 0.8634], ["Cl", "8j", 0.2042, 0.3635, 0.6137]], "relaxed_in": "r²SCAN+rVV10", "before_relaxation": {"source": "a calculated one from the Alexandria database", "space_group": "C2/m", "cell": {"a": 7.695, "b": 12.954, "c": 12.84, "beta": 93.16}, "sites": [["Pb", "2a", 0, 0, 0], ["Pb", "4g", 0, 0.3339, 0], ["Pb", "4h", 0, 0.1552, 0.5], ["Au", "2d", 0, 0.5, 0.5], ["Cl", "4i", 0.1212, 0, 0.633], ["Cl", "4i", 0.3406, 0, 0.1162], ["Cl", "8j", 0.1586, 0.1675, 0.8831], ["Cl", "8j", 0.1628, 0.3627, 0.5978]]}}, "values": {"formation_energy_eV_per_atom": -1.19, "energy_above_hull_meV_per_atom": 101, "cohesive_energy_eV_per_atom": 3.14, "band_gap_eV": 0.83, "gap_is_direct": false, "least_direct_gap_eV": 0.85, "density_g_per_cm3": 5.18, "volume_Å3_per_atom": 29.54, "magnetic_order": "antiferromagnetic", "kind_of_order_is_decided_in_this_method": false, "net_moment_μB_per_formula_unit": 0.0, "formation_energy_with_spin_orbit_eV_per_atom": -1.103, "band_gap_with_spin_orbit_eV": 0.79, "dimensions_of_bonding": 2, "is_polar": false, "nearest_neighbours_Å": {"Au–Cl": 2.45, "Pb–Cl": 2.75}, "neighbours": {"Pb1 and Pb2": "6 Cl at 2.88 to 2.95 Å [PbCl₆ octahedron, angles 81 to 100°]", "Pb3": "6 Cl (2 at 2.75, 2 at 2.92 and 2 at 3.15 Å)", "Au": "4 Cl at 2.45 Å [AuCl₄ square]", "Cl1": "2 Pb at 2.75 Å (96° apart)", "Cl2": "3 Pb (1 at 2.88 and 2 at 2.89 Å)", "Cl3": "3 Pb (1 at 2.88, 1 at 2.94 and 1 at 2.95 Å)", "Cl4": "1 Au at 2.45 Å and 2 Pb at 2.92 and 3.15 Å"}, "lowest_mixture_of_other_formulas": [{"formula": "PbCl2", "space_group": "Pnma", "share_of_atoms": 0.778, "formation_energy_eV_per_atom": -1.464, "structure_is_from": "the Materials Project"}, {"formula": "PbAu2Cl8", "space_group": "I422", "share_of_atoms": 0.204, "formation_energy_eV_per_atom": -0.746, "structure_is_from": "OQMD"}, {"formula": "Au", "share_of_atoms": 0.018}], "energy_above_that_mixture_meV_per_atom": 101}, "notes_on_the_results": {"notes": ["The crystal's relaxation moved far from the starting structure.", "Through their 6 Cl, Pb1 and Pb2 each share edges with 6 Pb. Through its 6 Cl, Pb3 shares edges with 3 Pb and 1 Au, and corners with 2 Au. Through its 4 Cl, Au shares edges with 2 Pb, and corners with 4 Pb.", "The strongest bonds, judged by their lengths, form layers, and the shortest contact between those is Cl–Cl at 3.45 Å.", "The magnetic order is undecided, since the lowest states are too close to rank with confidence. The spins lie 7.5 Å or more apart and hardly couple, so they would be paramagnetic at all but the lowest temperatures.", "The gap depends on the order: in r²SCAN+rVV10 and on the same k-points, another state, with a net moment of 1.0 μB per formula unit, has a gap that is 0.09 eV narrower.", "Spin–orbit coupling changes the gap by at most a third, and on average narrows the direct gaps by under a third of the least one, so the bands are taken not to be inverted by it. Its band edges weren't searched for again with spin–orbit coupling, so its gap with that may be too wide."]}, "run_times": {"relaxation_and_ground_state": ["The learned potential PET-MAD, first guess at the structure, which DFT may not use (18 atoms): 9 s on 4 vCPUs (AMD EPYC).", "r²SCAN+rVV10 single point, 15 runs (spin-polarised): from 9 s (18 atoms, 24 k-points, light settings) to 34 s (18 atoms, 96 k-points) on 16 vCPUs (Intel Xeon), summing to 4.5 min.", "r²SCAN+rVV10 single point (18 atoms, 24 k-points, light settings): 12 s on 4 vCPUs (Intel Xeon).", "r²SCAN+rVV10 relaxation, 6 runs (spin-polarised): from 21 s (18 atoms, 45 k-points, 2 steps) to 3.3 min (36 atoms, 48 k-points, 2 steps) on 16 vCPUs (Intel Xeon), summing to 7.0 min.", "r²SCAN+rVV10 single point with band energies, 3 runs (36 atoms, spin-polarised): from 96 s (12 k-points, bands at 15 k-points) to 3.3 min (48 k-points, bands at 116 k-points) on 16 vCPUs (Intel Xeon), summing to 6.8 min.", "r²SCAN+rVV10+SOC single point with band energies (36 atoms, 12 k-points, bands at 15 k-points): 3.6 min on 16 vCPUs (Intel Xeon).", "Together these used 5.9 vCPU-hours."]}}